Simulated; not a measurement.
{"formula": "As2Se2S", "space_group": "R-3m", "property": "band gap under pressure", "method": {"name": "r²SCAN+rVV10, from cells of slightly less and more volume with the shape and atoms relaxed, at 0 K", "program": "dft", "known_error": "In our tests of r²SCAN on nine mostly stiff crystals without moments, the gap's dE/d ln V was on average 1.0 eV from the measured one and its dE/dP 7 meV per GPa, though a soft crystal's error per GPa can be many times that."}, "notes": ["Its molecules, chains or layers are only weakly bound to one another, so the modulus, and any slope per GPa, is rough."], "caution": "The crystal's structure or ground state is in some doubt; see the notes after the results.", "structure": {"cell": {"a": 3.718, "c": 27.74}, "sites": [["As", "6c", 0, 0, 0.3924], ["Se", "6c", 0, 0, 0.2212], ["S", "3a", 0, 0, 0]], "relaxed_in": "r²SCAN+rVV10", "starting_structure": "a calculated one from the Alexandria database"}, "values": {"gap_slope_with_pressure_meV_per_GPa": -128, "gap_slope_with_log_volume_eV": 4.44, "least_direct_gap_slope_with_log_volume_eV": 4.44, "hydrostatic_bulk_modulus_GPa": 34.7}, "ground_state": {"method": "r²SCAN+rVV10", "program": "dft", "energy_above_hull_meV_per_atom": 46, "band_gap_eV": 0.61, "magnetic_order": "none"}, "notes_on_the_results": {"notes": ["With 2% less and more volume (steps of 0.02 in ln V), and the shape and atoms relaxed, the pressure changes by +0.77 and −0.62 GPa, which is a bulk modulus of 34.7 GPa. Each 1% of volume changes a by 0.13% and c by 0.74%.", "The r²SCAN+rVV10 gap changes by −92 meV when squeezed and by +86 meV when stretched, so dE/d ln V is 4.44 eV and dE/dP is −127.9 meV per GPa.", "The gap stays direct, so the least direct gap has nearly the same slope.", "The remaining notes are on the crystal's structure and ground state.", "Another structure of this formula, one from our own calculations in space group P1, lies 44 meV per atom below the crystal.", "At its size, the gap in r²SCAN+rVV10 is typically 20 to 40% too narrow, by our tests, and can be under half the real one."]}, "run_times": {"this_property": ["r²SCAN+rVV10 relaxation in a fixed cell, 4 runs (5 atoms, 432 k-points): from 6 s (1 step) to 10 s (4 steps) on 16 vCPUs (AMD EPYC), summing to 31 s.", "r²SCAN+rVV10 relaxation in a fixed cell (5 atoms, 432 k-points, 4 steps): 19 s on 4 vCPUs (AMD EPYC).", "r²SCAN+rVV10 single point with band energies, 3 runs (5 atoms): from 8 s (338 k-points, bands at 28 k-points) to 10 s (242 k-points, bands at 39 k-points) on 4 vCPUs (AMD EPYC), summing to 28 s.", "Together these used 11 vCPU-minutes."]}}